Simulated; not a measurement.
{"film": "densified amorphous SiO₂", "guest": "Mo", "charge": "0", "method": "Plane-wave PAW DFT in our DFT code, at Γ, in fixed periodic cells with one added atom of the guest. Many starts were proposed by a learned potential, and r²SCAN found every structure here, with a cutoff of 330 eV, coarse grids and a held total spin. Energies are single points at those structures, with a free spin and the program's search for lower electronic states, in r²SCAN, r²SCAN+rVV10 and PBEsol at 570 eV, and in HSE06 and DD-PBE0 at 510 eV. (The cutoffs are smooth, and the program's warnings quote their upper ends, 10% higher.) Another method may prefer another site, spin or path than r²SCAN's. DD-PBE0 is PBE0 with 1/ε∞ of exact exchange, here 0.43. A full shell with a wide gap was tested for a magnetic state only in r²SCAN. There is no spin–orbit coupling, and no thermal or zero-point term. A cell's highest filled and lowest empty Kohn–Sham levels are given where they lie at the guest, shifted for its images, which can put them outside the gap.", "cells": "The film is modelled by 5 periodic cells, with no surface, which were chosen from 12 for a low energy and a wide gap. Each was built from chosen groups, with no dangling bond, by Wooten, Winer and Weaire's bond switching on our own rough springs, at a chosen 2.7 g/cm³, so its chemistry is assumed, and a deposited film has more defects. The learned potential PET-MAD-S 1.6 then relaxed each, with or without a brief anneal, and kept whichever of 40 or more local disturbances lowered it, and r²SCAN+rVV10 relaxed it to zero stress. This record uses 2 of them.", "check_against_measurements": "This film and charge haven't been checked. In the method's main check, which it missed, singly charged ions' barriers in SiO₂ and As₂Se₃ were about a quarter too low. Six looser comparisons were from 56% too low to 31% too high, and four disputed or doubtful measurements were missed by factors of 2 to 9.", "known_errors": "Cells' barriers scatter by a median 21% of their mean. A missed chain leaves a barrier too high, and a missed site too low. Searched twice as hard from another seed, 11 barriers under 2.8 eV moved by a mean of 7% (37% at worst). Higher ones are usually too high: 11 moved by a mean of 12% (39% at worst), mostly downwards. The RPA, at r²SCAN's structures, differed from 113 full shells' barriers by a mean of 4%, and VASP's r²SCAN from 14 barriers by 1%. In cells four times as large, 9 barriers at charge +1 moved by a mean of 1.4%, and 3 other saddles weren't found again. Real films have rarer and deeper traps, and other defects, than a few small cells do.", "film_alone": {"atoms_in_a_cell": {"Si": 40, "O": 80}, "density_g_per_cm3": 2.57, "r²SCAN_permittivity_at_Γ_as_a_median_of_three_cells": {"static": 4.32, "optical": 2.33}, "gap_at_Γ_eV": {"r²SCAN": 6.37, "r²SCAN+rVV10": 6.26, "PBEsol": 5.62, "HSE06": 7.54, "DD-PBE0": 10.23}}, "definitions": "A cell's barrier is the highest top on the lowest chain of hops found that takes the guest from its lowest site to a site at least 10 Å away, and counts from the lowest site. The search, in r²SCAN, pulled the guest from the low sites in many directions, ran elastic bands between some of them, converged the saddles that mattered, and relaxed to both sides of each. The other methods were run only at the first site and r²SCAN's one or two highest tops, so they can miss their own highest. It's that atom's own barrier, with no field and no other defect. The charge is the whole cell's, and the barrier has no correction for its images. The film's strain energy is that of its atoms as they stand, with the guest taken away, over the untouched film. Its lasting change compares the last site with the first, each emptied and relaxed. Two of the film's atoms count as bonded up to 0.33 Å over their covalent radii's sum, unless both are Si, Ge, B or P and they share two or more N, O or C neighbours. A bond is listed as broken or made only if their distance also changes by over 0.5 Å, and a metal's contacts with metals, Si or Ge aren't listed.", "this_charge's_mean_energy_over_the_stablest_at_mid-gap_eV": {"r²SCAN": 0.43, "HSE06": 0.73}, "mean_barrier_eV": {"r²SCAN": 2.43, "r²SCAN+rVV10": 2.38, "PBEsol": 2.22, "HSE06": 2.5, "DD-PBE0": 2.6}, "methods_spread_percent_of_r²SCAN's": 16, "methods_agree_on_the_cells'_order": true, "rates": {"about": "log₁₀ of the rate a second of such a move, from each method's mean barrier, with an assumed prefactor of 10¹³ a second, no field, and the film and the charge unchanged. An error of 0.2 eV is 1.5 powers of ten at 400 °C.", "100 °C": {"r²SCAN": -19.8, "r²SCAN+rVV10": -19.1, "PBEsol": -17.0, "HSE06": -20.8, "DD-PBE0": -22.1, "r²SCAN's_slowest_and_fastest_cells": [-22.6, -16.9]}, "400 °C": {"r²SCAN": -5.2, "r²SCAN+rVV10": -4.8, "PBEsol": -3.6, "HSE06": -5.7, "DD-PBE0": -6.5, "r²SCAN's_slowest_and_fastest_cells": [-6.7, -3.6]}}, "by_cell": {"cell 1": {"search": "8 paths that a learned potential proposed, 1035 pulls (52 of them drawing together atoms of the film that had lost a bond) and 34 bands met 195 sites and 73 converged saddles, in 24,457 force calls, of which the last 3,847 gained little or nothing.", "barrier_eV": {"r²SCAN": 2.64, "r²SCAN+rVV10": 2.59, "PBEsol": 2.47, "HSE06": 2.69, "DD-PBE0": 2.8}, "r²SCAN": {"lowest_site": {"film's_bonds_changed": {"broken": {"Si–O": 1}}, "neighbours_Å": "O 1.98, O 2.30, O 2.46, Si 2.50", "guest's_Bader_charge_e": 1.11, "cell's_moment_μB": 4.0, "guest's_Hirshfeld_moment_μB": 3.36, "highest_filled_level": {"over_the_film's_valence_edge_eV": 3.53, "share_on_the_guest": 0.75}, "lowest_empty_level": {"over_the_film's_valence_edge_eV": 5.9, "share_on_the_guest": 0.66}, "film's_strain_energy_eV": 5.8, "atoms_within_3.6_Å_of_the_guest_xyz": "O -0.08 0.67 -1.86; O -2.11 0.85 0.35; O -0.90 -0.24 2.28; Si 2.42 -0.57 0.26; O 1.32 2.30 0.95; Si -2.43 0.04 1.74; Si 1.09 0.39 -2.90; O -1.02 -2.94 0.45; O -0.79 3.12 -0.32; Si -2.22 2.46 -0.03; O 2.99 0.35 1.56; O 2.54 -2.13 0.74; O 1.62 -1.16 -2.80; O 1.32 -1.11 3.12; Si 0.73 3.51 0.04"}, "highest_top": {"distance_from_the_lowest_site_Å": 7.8, "film's_bonds_changed_since_then": {"made": {"Si–O": 1}}, "neighbours_Å": "O 2.06, O 2.18", "guest's_Bader_charge_e": 0.43, "cell's_moment_μB": 4.0, "guest's_Hirshfeld_moment_μB": 3.59, "highest_filled_level": {"over_the_film's_valence_edge_eV": 5.46, "share_on_the_guest": 0.5}, "film's_strain_energy_eV": 0.7, "atoms_within_3.6_Å_of_the_guest_xyz": "O 0.55 1.81 -0.81; O -0.80 -1.88 0.75; O -2.65 0.00 0.94; Si -1.94 -1.22 1.73; O 0.96 -1.40 -2.54; Si -0.36 2.18 -2.16; Si 1.86 2.47 -0.08; Si -0.84 -3.06 -0.42; O 2.76 -1.67 -0.49; Si 1.83 -2.40 -1.59; O 2.98 1.53 0.66; O 0.70 -3.30 -0.84; O -1.39 -0.66 3.14; O -1.78 -2.57 -1.62; O 0.27 1.20 -3.30"}, "hops": [{"top_eV": 2.42, "neighbours_at_the_top_Å": "O 2.20, O 2.30, O 2.33", "next_site_eV": 0.82, "neighbours_there_Å": "O 2.33, O 2.34, Si 2.52", "guest_moves_Å": 2.3, "film's_largest_move_Å": 1.8, "lesser_sites_passed": 3}, {"top_eV": 2.15, "top_is": "a site with next to no barrier beside it", "neighbours_at_the_top_Å": "O 2.20, O 2.39, O 2.52, Si 2.57, O 2.72", "next_site_eV": 1.48, "neighbours_there_Å": "O 1.97, O 2.40, Si 2.51, O 2.59", "guest_moves_Å": 4.8, "film's_largest_move_Å": 1.1, "lesser_sites_passed": 4}, {"top_eV": 2.28, "neighbours_at_the_top_Å": "O 2.28, O 2.60, O 2.74", "next_site_eV": 0.84, "neighbours_there_Å": "O 1.99, O 2.36, Si 2.45, O 2.47, O 2.75", "guest_moves_Å": 3.1, "film's_largest_move_Å": 1.2, "lesser_sites_passed": 4}, {"top_eV": 2.64, "neighbours_at_the_top_Å": "O 2.06, O 2.18", "next_site_eV": 0.93, "neighbours_there_Å": "O 1.98, O 2.34, Si 2.46, O 2.51", "guest_moves_Å": 1.3, "film's_largest_move_Å": 2.2}, {"top_eV": 2.36, "neighbours_at_the_top_Å": "O 2.31, Si 2.41, O 2.53, O 2.70, O 2.71, O 2.78", "next_site_eV": 1.39, "neighbours_there_Å": "O 2.00, O 2.25, Si 2.42, O 2.46", "guest_moves_Å": 2.2, "film's_largest_move_Å": 0.9}, {"top_eV": 2.22, "neighbours_at_the_top_Å": "O 1.96, O 2.27, Si 2.39, O 2.76", "next_site_eV": 2.12, "neighbours_there_Å": "O 1.96, O 2.22, Si 2.40, O 2.50", "guest_moves_Å": 1.6, "film's_largest_move_Å": 0.8}], "film's_bonds_changed_at_the_end": {"broken": {"Si–O": 1}, "made": {"Si–O": 1}}, "lasting_change_in_the_film_eV": 0.0}}, "cell 2": {"search": "12 paths that a learned potential proposed, 309 pulls (46 of them drawing together atoms of the film that had lost a bond) and 12 bands met 130 sites and 46 converged saddles, in 11,164 force calls, of which the last 3,710 gained little or nothing.", "barrier_eV": {"r²SCAN": 2.22, "r²SCAN+rVV10": 2.17, "PBEsol": 1.98, "HSE06": 2.31, "DD-PBE0": 2.4}, "r²SCAN": {"lowest_site": {"film's_bonds_changed": {"broken": {"Si–O": 1}}, "neighbours_Å": "O 2.00, Si 2.44, O 2.45, O 2.71", "guest's_Bader_charge_e": 0.98, "cell's_moment_μB": 4.0, "guest's_Hirshfeld_moment_μB": 3.44, "highest_filled_level": {"over_the_film's_valence_edge_eV": 3.29, "share_on_the_guest": 0.76}, "lowest_empty_level": {"over_the_film's_valence_edge_eV": 5.94, "share_on_the_guest": 0.62}, "film's_strain_energy_eV": 5.38, "atoms_within_3.6_Å_of_the_guest_xyz": "O 0.23 0.47 1.93; Si -1.14 2.13 -0.38; O 2.10 -1.16 0.46; O -1.36 -0.33 -2.33; O -1.66 -2.32 -0.55; O 0.23 -2.38 2.05; Si -0.99 0.54 2.95; Si -2.40 -1.44 -1.68; Si 1.78 -2.06 1.83; O -0.22 2.87 -1.58; O -2.11 -0.61 2.57; O -2.79 1.93 -0.64; O -1.07 3.31 0.76"}, "highest_top": {"distance_from_the_lowest_site_Å": 4.9, "film's_bonds_changed_since_then": {"broken": {"Si–O": 1}, "made": {"Si–O": 1}}, "neighbours_Å": "O 2.16, O 2.22, Si 2.47, O 2.69, O 2.74", "guest's_Bader_charge_e": 0.84, "cell's_moment_μB": 4.0, "guest's_Hirshfeld_moment_μB": 3.44, "highest_filled_level": {"over_the_film's_valence_edge_eV": 3.6, "share_on_the_guest": 0.67}, "lowest_empty_level": {"over_the_film's_valence_edge_eV": 5.94, "share_on_the_guest": 0.47}, "film's_strain_energy_eV": 4.69, "atoms_within_3.6_Å_of_the_guest_xyz": "O 0.74 -1.02 1.76; O 0.11 0.50 -2.16; Si -2.25 1.01 0.19; O -2.17 -0.46 -1.51; Si -0.95 -0.80 -2.44; O 1.58 -2.23 -0.22; O -1.76 2.32 -0.73; Si 2.11 -1.79 1.21; O -0.17 -2.23 -2.10; O 2.50 1.15 -1.58; O -2.14 1.49 1.83; Si 1.54 0.87 -2.85; Si 0.13 -1.00 3.28; O 2.51 1.68 1.67; O 0.07 2.78 2.11; O -0.12 0.55 3.49; Si -0.99 1.81 2.87; Si 0.81 -3.20 -1.29; O 3.32 -0.73 1.16"}, "hops": [{"top_eV": 1.58, "neighbours_at_the_top_Å": "O 2.20, O 2.40", "next_site_eV": 0.14, "neighbours_there_Å": "O 2.01, Si 2.45, O 2.46", "guest_moves_Å": 1.6, "film's_largest_move_Å": 1.3, "lesser_sites_passed": 1}, {"top_eV": 2.05, "neighbours_at_the_top_Å": "O 2.26, O 2.33, O 2.56, O 2.62", "next_site_eV": 1.28, "neighbours_there_Å": "O 2.05, O 2.44, Si 2.45, O 2.65, O 2.79, Si 3.23", "guest_moves_Å": 3.1, "film's_largest_move_Å": 1.0, "lesser_sites_passed": 1}, {"top_eV": 2.22, "neighbours_at_the_top_Å": "O 2.16, O 2.22, Si 2.47, O 2.69, O 2.74", "next_site_eV": 0.01, "neighbours_there_Å": "O 1.94, O 2.27, O 2.40, Si 2.46", "guest_moves_Å": 4.1, "film's_largest_move_Å": 1.8, "lesser_sites_passed": 3}, {"top_eV": 1.94, "neighbours_at_the_top_Å": "O 2.00, O 2.21, O 2.57", "next_site_eV": 0.06, "neighbours_there_Å": "O 1.97, O 2.25, Si 2.53, O 2.59", "guest_moves_Å": 0.6, "film's_largest_move_Å": 2.6}, {"top_eV": 1.83, "neighbours_at_the_top_Å": "O 2.08, O 2.15", "next_site_eV": 0.29, "neighbours_there_Å": "O 2.01, Si 2.46, O 2.55, O 2.59, O 2.63, O 2.71", "guest_moves_Å": 4.0, "film's_largest_move_Å": 1.3, "lesser_sites_passed": 2}, {"top_eV": 1.56, "neighbours_at_the_top_Å": "O 2.36, Si 2.40, O 2.42, O 2.46, O 2.61", "next_site_eV": 1.29, "neighbours_there_Å": "O 2.31, O 2.34, Si 2.46, O 2.57, Si 3.10", "guest_moves_Å": 1.8, "film's_largest_move_Å": 0.7}], "film's_bonds_changed_at_the_end": {"made": {"Si–O": 1}}, "lasting_change_in_the_film_eV": 0.0}}}, "run_times": ["further relaxations at one charge, in r²SCAN at the searches' cutoff, in our DFT code, 2 runs (121 atoms): 2,212 to 4,030 s each on 16 vCPUs (Intel Xeon).", "a stretch of the search for hops, in r²SCAN at the searches' cutoff, in our DFT code, 5 runs (121 atoms): 112 to 4,256 s each on one H100.", "searches for saddles and their ends with a learned potential, and not DFT, 4 runs (121 atoms): 642 to 791 s each on one shared H100.", "saddles from proposed paths, in r²SCAN at the searches' cutoff, in our DFT code, 2 runs (121 atoms): 224 to 420 s each on one H100.", "bands that could complete a lower chain, in r²SCAN at the searches' cutoff, in our DFT code, 2 runs (121 atoms): 31 to 95 s each on one H100.", "single points in r²SCAN, with the search for lower states, in our DFT code, 6 runs (120 to 121 atoms): 218 to 1,229 s each on 8 vCPUs (AMD EPYC, AMD EPYC 9755, Intel Xeon).", "single points in r²SCAN, then r²SCAN+rVV10, then PBEsol, with the search for lower states, in our DFT code, 5 runs (121 atoms): 201 to 885 s each on 8 vCPUs (AMD EPYC, AMD EPYC 9755, Intel Xeon).", "single points in HSE06, then DD-PBE0, with the search for lower states, in our DFT code, 5 runs (121 atoms): 29 to 49 s each on one H100.", "relaxations of the film with the guest taken out, in r²SCAN at the searches' cutoff, in our DFT code, 2 runs (120 atoms): 300 to 486 s each on 4 vCPUs (Intel Xeon)."]}